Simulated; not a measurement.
{"formula": "La2MnTiS6", "space_group": "P2_1/c", "property": "phonon spectrum", "method": {"name": "harmonic phonons by finite displacements in r²SCAN", "program": "The DFT code for the forces and phonopy 4.13 for the interpolation, with our own scripts for the force constants and sums", "known_error": "In our tests of r²SCAN on magnetic insulators, mostly with a U, the highest optical frequency at Γ, without any longitudinal shift, was typically 1% from the measured one and at worst 35% (17 crystals), and the entropy, which lacks the spins' part, up to 22% too low (4)."}, "notes": ["The force constants are from frozen waves at 8 distinct wavevectors, on a superlattice that is at least 12 Å across.", "Its magnetic state has less symmetry than its space group, as has any distortion that comes with it, which can split modes, and where it makes two kinds of one named point, the softer is listed.", "The LO–TO splitting is from Born charges and ε∞ found by perturbation theory with PBEsol+U, on the crystal as relaxed in PBEsol+U, with a U of 3.9 eV on Mn, so the longitudinal modes and the highest frequency are less sure than the rest.", "The optical frequencies at Γ are without the shift of the longitudinal modes.", "The sums over the modes are given whether or not the crystal survives to each temperature, and leave out anharmonicity, thermal expansion and the spins' part.", "An instability between the calculated wavevectors could be missed, as could a weak one to a uniform strain.", "The Debye temperature is that of a Debye spectrum with the same mean frequency, and can lie far from the usual one, which rests on the sound waves.", "The dispersion's lines are in the reciprocal axes of the conventional cell, and run from Γ up to the wave that doubles the primitive cell. A point with * is interpolated, which is least sure for the lowest branches, and can make a real mode imaginary. At ζ = 0 the longitudinal modes have their shift for that direction. The moments make some equivalent directions unlike. Each line is only one of those, and its indices don't say which.", "Wavevectors q are in the reciprocal axes of the conventional cell.", "The remaining notes are on the crystal's structure and ground state.", "r²SCAN can choose the wrong magnetic order, or give one to a crystal that really has none."], "caution": "The crystal's structure or ground state is in some doubt; see the notes after the results.", "structure": {"cell": {"a": 6.456, "b": 7.115, "c": 11.352, "beta": 124.31}, "sites": [["La", "4e", 0.2149, 0.0964, 0.7488], ["Mn", "2a", 0, 0, 0], ["Ti", "2d", 0.5, 0, 0.5], ["S", "4e", 0.1386, 0.1827, 0.4495], ["S", "4e", 0.2716, 0.6971, 0.448], ["S", "4e", 0.3586, 0.0215, 0.2532]], "relaxed_in": "r²SCAN", "starting_structure": "a calculated one from the Alexandria database"}, "values": {"has_imaginary_modes": false, "highest_frequency_cm-1": 362, "optical_frequencies_at_gamma_cm-1": [44, 71, 72, 74, 81, 82, 90, 92, 95, 95, 97, 107, 108, 114, 115, 120, 138, 151, 154, 157, 160, 172, 174, 177, 178, 187, 188, 191, 192, 192, 193, 196, 199, 207, 216, 218, 220, 233, 237, 240, 243, 247, 256, 263, 264, 265, 269, 272, 278, 284, 286, 288, 306, 310, 312, 337, 347], "highest_longitudinal_frequency_at_gamma_cm-1": 362, "frequencies_at_zone_boundary_cm-1": {"q = (1/2, 0, 0)": [26, 42, 46, 57, 62, 63, 72, 73, 74, 77, 82, 89, 123, 127, 131, 139, 141, 142, 146, 147, 149, 156, 158, 159, 165, 166, 171, 172, 177, 178, 188, 189, 191, 196, 197, 197, 198, 214, 224, 227, 233, 237, 237, 240, 248, 248, 253, 258, 263, 275, 275, 275, 280, 280, 297, 301, 347, 347, 350, 351], "q = (1/2, 1/2, 1/2)": [32, 33, 56, 56, 65, 65, 73, 73, 80, 80, 84, 85, 94, 94, 99, 99, 105, 106, 147, 148, 160, 160, 160, 160, 176, 176, 176, 178, 181, 182, 196, 196, 202, 202, 211, 212, 216, 216, 229, 229, 230, 230, 245, 245, 250, 250, 255, 255, 275, 276, 282, 283, 295, 295, 308, 308, 309, 310, 340, 340], "q = (1/2, 0, 1/2)": [36, 36, 55, 55, 62, 62, 72, 72, 76, 76, 95, 95, 99, 99, 123, 123, 134, 134, 150, 150, 155, 155, 161, 161, 172, 173, 178, 178, 179, 180, 187, 188, 198, 198, 200, 200, 205, 206, 225, 225, 236, 236, 242, 243, 248, 249, 256, 256, 266, 266, 279, 279, 293, 293, 308, 308, 328, 328, 345, 345], "q = (0, 0, 1/2)": [41, 41, 54, 54, 66, 66, 78, 78, 86, 86, 91, 92, 94, 95, 104, 104, 126, 126, 139, 139, 158, 158, 166, 166, 168, 168, 171, 171, 178, 178, 189, 189, 196, 197, 209, 209, 213, 213, 222, 222, 233, 234, 248, 249, 253, 253, 261, 261, 269, 270, 276, 276, 282, 282, 285, 285, 346, 346, 354, 354], "q = (1/2, 1/2, 0)": [44, 44, 53, 53, 63, 63, 67, 67, 81, 81, 86, 86, 92, 92, 96, 96, 151, 151, 154, 154, 158, 158, 159, 159, 168, 168, 176, 176, 182, 182, 189, 190, 203, 203, 208, 209, 219, 219, 226, 227, 232, 232, 236, 236, 247, 247, 257, 257, 269, 269, 281, 281, 289, 289, 294, 294, 335, 335, 346, 346], "q = (0, 1/2, 1/2)": [51, 51, 57, 57, 65, 65, 76, 76, 77, 77, 89, 89, 128, 128, 129, 129, 130, 130, 147, 147, 151, 151, 154, 154, 165, 166, 172, 173, 179, 179, 186, 186, 195, 196, 199, 200, 219, 219, 219, 219, 231, 232, 244, 244, 253, 253, 260, 260, 267, 267, 274, 274, 283, 283, 286, 286, 349, 349, 357, 358], "q = (0, 1/2, 0)": [54, 54, 63, 63, 69, 69, 77, 77, 83, 83, 88, 88, 95, 95, 123, 124, 133, 133, 138, 138, 149, 149, 153, 153, 171, 171, 176, 176, 185, 185, 190, 190, 193, 194, 201, 201, 221, 222, 225, 225, 236, 237, 245, 245, 249, 249, 259, 259, 272, 272, 280, 281, 286, 286, 308, 308, 332, 332, 345, 345]}, "dispersion_cm-1": {"(ζ, 0, 0)": {"ζ = 0": [0, 0, 0, 44, 72, 72, 74, 81, 82, 90, 92, 95, 97, 99, 107, 108, 115, 115, 137, 138, 154, 157, 160, 164, 172, 176, 177, 178, 187, 188, 191, 192, 193, 196, 198, 207, 216, 217, 218, 233, 237, 240, 243, 247, 249, 256, 263, 264, 269, 269, 277, 278, 284, 285, 298, 310, 312, 337, 340, 347], "ζ = 1/4*": [38, 38, 50, 60, 65, 67, 69, 72, 81, 82, 86, 94, 98, 104, 114, 117, 129, 129, 144, 147, 153, 154, 159, 163, 171, 171, 179, 180, 181, 183, 186, 189, 194, 200, 201, 208, 209, 216, 220, 221, 237, 237, 240, 243, 248, 252, 255, 258, 266, 274, 277, 281, 281, 285, 294, 300, 333, 343, 345, 350], "ζ = 1/2": [26, 42, 46, 57, 62, 63, 72, 73, 74, 77, 82, 89, 123, 127, 131, 139, 141, 142, 146, 147, 149, 156, 158, 159, 165, 166, 171, 172, 177, 178, 188, 189, 191, 196, 197, 197, 198, 214, 224, 227, 233, 237, 237, 240, 248, 248, 253, 258, 263, 275, 275, 275, 280, 280, 297, 301, 347, 347, 350, 351]}, "(0, ζ, 0)": {"ζ = 0": [0, 0, 0, 53, 71, 72, 74, 81, 82, 90, 95, 95, 95, 104, 108, 111, 114, 115, 120, 142, 151, 157, 160, 167, 173, 177, 178, 179, 187, 188, 191, 192, 193, 195, 199, 207, 208, 218, 220, 233, 237, 237, 240, 247, 256, 258, 264, 265, 269, 272, 277, 282, 284, 288, 306, 310, 312, 333, 337, 347], "ζ = 1/4*": [31, 38, 57, 58, 68, 71, 78, 79, 80, 82, 91, 96, 97, 103, 108, 112, 115, 126, 131, 141, 152, 154, 161, 163, 173, 175, 177, 177, 181, 189, 190, 192, 193, 194, 201, 207, 210, 220, 221, 231, 238, 239, 241, 244, 255, 255, 256, 265, 270, 276, 278, 279, 283, 289, 306, 311, 321, 333, 339, 348], "ζ = 1/2": [54, 54, 63, 63, 69, 69, 77, 77, 83, 83, 88, 88, 95, 95, 123, 124, 133, 133, 138, 138, 149, 149, 153, 153, 171, 171, 176, 176, 185, 185, 190, 190, 193, 194, 201, 201, 221, 222, 225, 225, 236, 237, 245, 245, 249, 249, 259, 259, 272, 272, 280, 281, 286, 286, 308, 308, 332, 332, 345, 345]}, "(0, 0, ζ)": {"ζ = 0": [0, 0, 0, 44, 71, 72, 74, 82, 82, 90, 92, 95, 97, 97, 107, 108, 115, 115, 121, 138, 154, 157, 160, 163, 172, 174, 177, 178, 188, 188, 191, 192, 193, 196, 196, 207, 216, 218, 218, 233, 236, 237, 240, 243, 256, 260, 263, 264, 265, 269, 272, 278, 284, 285, 288, 310, 312, 337, 347, 362], "ζ = 1/4*": [24, 29, 46, 46, 68, 70, 75, 77, 86, 87, 90, 93, 94, 100, 106, 108, 120, 122, 126, 140, 154, 158, 160, 162, 170, 172, 175, 176, 183, 184, 188, 189, 196, 201, 201, 209, 215, 218, 218, 229, 234, 236, 243, 244, 255, 259, 262, 262, 265, 273, 276, 276, 280, 285, 287, 291, 333, 343, 348, 360], "ζ = 1/2": [41, 41, 54, 54, 66, 66, 78, 78, 86, 86, 91, 92, 94, 95, 104, 104, 126, 126, 139, 139, 158, 158, 166, 166, 168, 168, 171, 171, 178, 178, 189, 189, 196, 197, 209, 209, 213, 213, 222, 222, 233, 234, 248, 249, 253, 253, 261, 261, 269, 270, 276, 276, 282, 282, 285, 285, 346, 346, 354, 354]}}, "density_of_states": {"bin_width_cm-1": 20, "percent_of_modes": [0, 1, 5, 9, 7, 4, 4, 8, 9, 10, 7, 7, 9, 6, 7, 1, 2, 5, 0]}, "mean_frequency_cm-1": 186, "mean_frequency_by_element_cm-1": {"La": 99, "Mn": 138, "Ti": 189, "S": 222}, "debye_temperature_of_the_mean_frequency_K": 356, "widest_gap_cm-1": 0, "zero_point_energy_meV_per_atom": 34.5, "vibrational_free_energy_meV_per_atom": {"50 K": 34, "100 K": 30, "200 K": 13, "298 K": -16, "600 K": -145, "1000 K": -375}, "vibrational_entropy_J_per_K_mol_atoms": {"50 K": 3.4, "100 K": 10.5, "200 K": 23.1, "298 K": 32.0, "600 K": 48.7, "1000 K": 61.3}, "isochoric_heat_capacity_J_per_K_mol_atoms": {"50 K": 6.4, "100 K": 14.4, "200 K": 21.1, "298 K": 23.1, "600 K": 24.5, "1000 K": 24.8}, "isochoric_specific_heat_at_298_K_J_per_g_K": 0.403, "mean_on_site_force_constant_N_per_m": {"La": 106, "Mn": 72, "Ti": 120, "S": 102}, "rms_displacement_along_one_axis_at_298_K_Å": {"La": 0.103, "Mn": 0.11, "Ti": 0.107, "S": 0.097}, "rms_displacement_along_one_axis_at_0_K_Å": {"La": 0.04, "Mn": 0.051, "Ti": 0.05, "S": 0.053}, "rms_displacement_by_axis_at_298_K_Å": {"La": {"a": 0.119, "b": 0.089, "c": 0.105}, "Mn": {"a": 0.116, "b": 0.116, "c": 0.102}, "Ti": {"a": 0.109, "b": 0.114, "c": 0.101}, "S": {"a": 0.103, "b": 0.095, "c": 0.096}}}, "ground_state": {"method": "r²SCAN", "program": "dft", "energy_above_hull_meV_per_atom": 0, "magnetic_order": "antiferromagnetic"}, "notes_on_the_results": {"notes": ["The zone's boundary is listed only where a wave doubles the cell. The softest mode there has 68% of its kinetic energy on La and 23% on S, and moves the atoms mostly along a.", "The spectrum has no gap wider than 6 cm⁻¹.", "The forces are those of its calculated antiferromagnetic order at 0 K.", "The remaining notes are on the crystal's structure and ground state.", "Without a U, the gap in r²SCAN of a compound with moments on an open d shell can be several times too narrow."]}, "run_times": {"this_property": ["r²SCAN single point, 289 runs (spin-polarised): from 87 s (40 atoms, 72 k-points) to 12 min (80 atoms, 36 k-points) on 16 vCPUs, summing to 23 h.", "PBEsol+U single point, 3 runs (40 atoms, spin-polarised): from 16 s (12 k-points) to 46 s (64 k-points) on 16 vCPUs (AMD EPYC), summing to 1.8 min.", "PBEsol+U relaxation (40 atoms, 24 k-points, spin-polarised, 5 steps): 39 s on 16 vCPUs (AMD EPYC).", "PBEsol+U single point with band energies, 2 runs (40 atoms, 48 k-points, spin-polarised): 81 s (bands at 45 k-points) and 3.0 min (bands at 105 k-points) on 16 vCPUs (AMD EPYC).", "PBEsol+U DFPT permittivity and Born charges with their ground state (40 atoms, 30 k-points, further k-points of its own for the field's response, spin-polarised): 17 min on 16 vCPUs (AMD EPYC).", "phonopy, phonon spectrum and thermal properties from given force constants (20 atoms): 9 s on 4 vCPUs (AMD EPYC).", "phonopy, phonon density of states from given force constants (20 atoms): 4 s on 4 vCPUs (AMD EPYC).", "phonopy, phonon dispersion from given force constants (20 atoms): 2 s on 4 vCPUs (AMD EPYC).", "Together these used 366 vCPU-hours."]}}